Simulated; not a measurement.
{"formula": "KLiPuS3", "space_group": "Cmcm", "property": "refractive index and optical absorption", "method": {"name": "r²SCAN by independent particles, moved to HSE06's gap, without excitons, local fields, phonons or spin–orbit coupling", "program": "dft", "known_error": "We have no test on magnets, and in our tests on 54 other crystals with direct gaps over 1.2 eV, it missed the refractive index measured below the gap by 3% on average."}, "notes": ["Spin–orbit coupling, which is left out, splits a partly filled f shell, and may change the gap and this spectrum markedly.", "The onsets share the error of HSE06's gap. We have no test on such magnets, and in our tests on four magnetic dioxides of actinides HSE06 missed the measured gap by 0.3 eV on average.", "The remaining notes are on the crystal's structure and ground state.", "A partly filled 5f shell has several states in r²SCAN, and a calculation can end in one that is up to 0.1 eV per atom above the lowest, with another gap and another ranking of the magnetic orders.", "r²SCAN puts the filled 5f levels of plutonium too high and the empty ones too low, so the real gap may be much wider than r²SCAN's.", "r²SCAN can choose the wrong magnetic order, or give one to a crystal that really has none."], "caution": "Some of these results are doubtful; see the notes after them.", "structure": {"cell": {"a": 4.093, "b": 13.661, "c": 10.468}, "sites": [["K", "4c", 0, 0.2612, 0.25], ["Li", "4c", 0, 0.5372, 0.25], ["Pu", "4a", 0, 0, 0], ["S", "4c", 0, 0.944, 0.25], ["S", "8f", 0, 0.3778, 0.5525]], "relaxed_in": "r²SCAN", "starting_structure": "a calculated one from the Open Quantum Materials Database"}, "values": {"refractive_index_at_long_wavelengths": 2.36, "electronic_permittivity": 5.57, "refractive_index_at_589_nm": 3.06, "refractive_index_at_589_nm_by_polarisation": {"along a": 3.48, "along b": 2.24, "along c": 3.3}, "birefringence_at_long_wavelengths": 0.446, "birefringence_at_589_nm": 1.237, "abbe_number": null, "onset_of_direct_absorption_at_1_per_μm_eV": 2.15, "onset_above_band_gap_eV": 0.6, "onset_of_direct_absorption_at_10_per_μm_eV": 2.21, "direct_absorption_at_589_nm_per_μm": 0.27, "efficiency_of_an_ideal_solar_cell_0.5_μm_thick_by_direct_absorption_percent": 14.0}, "ground_state": {"method": "r²SCAN", "program": "dft", "energy_above_hull_meV_per_atom": 1, "magnetic_order": "ferromagnetic", "kind_of_order_is_decided_in_this_method": false}, "notes_on_the_results": {"notes": ["Every transition is moved up by 1.18 eV, which makes the least direct gap 1.81 eV, as in HSE06. The band gap in HSE06 is 1.55 eV, and without phonons nothing is absorbed between the two.", "The transition across r²SCAN's least direct gap, at Γ, is forbidden or nearly so: its Kane energy 2|p|²/m is under 0.01 eV. The first transition at that point whose mean Kane energy is 1 eV or more lies 2.49 eV higher.", "Direct absorption that is under 1 per μm, but can still matter in a thick piece, begins at the least direct gap of 1.81 eV.", "Some polarisation reaches 1 per μm at 2.13 eV, and at 2.23 eV all of them do, a spread of 0.10 eV. By axis, it is first reached at 2.13 eV along a, 2.23 eV along b and 2.15 eV along c.", "Up to 9 eV, the mean ε₂, smoothed by 0.1 eV, has peaks of 5.7 at 2.3 eV, 2.6 at 3.4 eV, 5.0 at 5.3 eV and 4.2 at 6.8 eV.", "Light of 589 nm lies above the direct gap, so the index there is the real part of a complex one, which we haven't tested and which can change fast with the wavelength. The mean index doesn't rise from 656 nm to 486, where it is 2.71 and 2.31, so it has no Abbe number.", "Sunlight (AM1.5G) offers 27.2 mA/cm² above the band gap of 1.55 eV, of which a film 500 nm thick on a mirror, with no reflection at its front, absorbs 12.3 by direct transitions. With only the radiative loss of a perfect absorber with that gap, a film's efficiency would be 14.0%. That is as uncertain as the absorption near the edge.", "The shift exceeds the gap that it corrects, so the strength of the absorption near the edge is uncertain. Where that absorption is strong, the index is uncertain too, even at long wavelengths. In a magnet one shift for all transitions is crude, and those within an ion's own shell, which colour many such crystals, are missing. With Pu, spin–orbit coupling could lower the edge by anything from almost nothing to about 1.2 eV, and no value from this spectrum is corrected for that. If p, d or f levels of Pu form a band edge, spin–orbit coupling mixes them, which can brighten a weak or forbidden transition, though not one that parity forbids, and can shrink the spread between polarisations. r²SCAN misplaces the f levels of Pu, so the transitions from or to them are unreliable.", "The remaining notes are on the crystal's structure and ground state.", "The ground state's moments on plutonium are the spins alone, without the orbital moments that spin–orbit coupling brings. The real moments on plutonium, and their order, may be quite different, or they may vanish.", "The magnetic order is undecided, since the lowest states are too close to rank with confidence."]}, "run_times": {"this_property": ["HSE06 single point with band energies, 3 runs (12 atoms, 24 k-points, spin-polarised): from 3.5 min to 6.3 min (both of those: bands at 4 k-points) on 16 vCPUs, summing to 14 min.", "PBEsol+U single point, 2 runs (12 atoms, 12 k-points, spin-polarised): 19 to 40 s each on 4 vCPUs (Intel Xeon).", "PBEsol+U search for the lowest filling of the orbitals (12 atoms, 12 k-points, spin-polarised, light settings): 3.8 min on 4 vCPUs (Intel Xeon).", "r²SCAN single point with independent-particle optics, 2 runs (12 atoms, 144 k-points, spin-polarised): 23 s (1 k-point for the optics, 43 empty bands) and 2.4 min (78 empty bands, k·p interpolation between the k-points) on 16 vCPUs (AMD EPYC).", "Together these used 4.8 vCPU-hours."]}}